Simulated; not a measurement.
{"subject": "Diffusion of one Ta adatom on α-quartz SiO₂(0001) with 9.7 geminal silanols per nm²", "series": ["Adatoms on α-quartz SiO₂(0001) with 9.7 geminal silanols per nm², in which the adatom changes"], "substrate": "The cell has H₂₈O₈₄Si₃₅ and one adatom, in 12.88 × 12.88 Å at 120°, and is 24.8 Å high. The slab was cut from the bulk crystal, with five planes of Si. Its lowest layers are held at the bulk's places, and their cut bonds are capped with OH. Its top was annealed with the learned potential PET-MAD-S 1.6, and r²SCAN+rVV10 then chose among several forms. Its lattice constants are r²SCAN+rVV10's. The clean slab was relaxed in each semilocal method, also from one random shake, which found nothing lower by over 0.02 eV.", "method": {"r²SCAN+rVV10": "Plane-wave PAW in the DFT code, with a cutoff of 570 eV (the middle of a smooth one), 2 × 2 k-points centred on Γ, Gaussian smearing of 0.01 eV extrapolated to zero, and a dipole correction. Spin is collinear, with a free moment. Each site and saddle is converged to 0.03 eV/Å on DFT's own forces, and each saddle's DFT curvature along its path is negative or nearly zero, unless a doubt says otherwise. Forces had an SCF tolerance of 1e-6 eV an atom, which is looser than the default. Each energy had the default, and the program's search for lower electronic states.", "rev-vdW-DF2": "Converged in the same way in the same cell, with a cutoff of 510 eV. Its points began at r²SCAN+rVV10's, and it had no search of its own for other sites or paths.", "PBEsol": "Converged in the same way in the same cell, with a cutoff of 510 eV. Its points began at r²SCAN+rVV10's, and it had no search of its own for other sites or paths.", "HSE06+D3(BJ)": "Single points on r²SCAN+rVV10's structures, at 510 eV, with the search for lower electronic states. D3 has its published weights, under which its coefficients can jump along a path, so the barriers are HSE06's without it. Only each route's highest saddle was repeated.", "search": "The learned potential PET-MAD-S v1.6.0, corrected to this case's 59 r²SCAN+rVV10 points, proposed the structures. From 14 unlike places it found 37 sites and traced 72 paths between sites. Exchange with the surface's atoms isn't covered. Every energy here is DFT's, but which sites a saddle joins, and the stability of each point in other directions, rest on that corrected potential. Two uncorrected potentials also relaxed starts on and between the surface's caps. DFT tried 2 proposals of theirs, which gave no site under the lowest until then. Routes that stop at a minimum beneath the surface weren't sought.", "left_out": "The energies have no zero-point or thermal part, and no spin–orbit coupling. The cell is neutral, and the surface has no defects but those named."}, "known_errors": ["Against 87 measured barriers on flat faces, mostly of metals, r²SCAN+rVV10's median error is 26% (0.08 eV), more often too high than too low, which misses our mark of 20%. Between cases that share an adatom or a substrate and differ by over 0.1 eV, it has the right order in 169 of 186 pairs, with a mean error of 47% of the mean difference. The measurements have errors too, and those of different laboratories sometimes differ severalfold. Only 9 of them aren't on metals (Ge(001), Si(001), TiO2(110), graphene), and there the median error is 31% (0.09 eV), or 26% in PBEsol.", "Against 26 measured adsorption energies of metal atoms, nearly all on metals, r²SCAN+rVV10's median error is 26% (0.53 eV; always guessing the measured median gives 15%), and it binds too strongly in 21. That misses our mark of 10%.", "A harder search from other starts, begun on another potential, was made for 19 random cases of this sort (4 slower ones, on the less symmetric faces above all, had not ended, and may do worse). It changed 1 of 18 barriers by over 0.03 eV (+0.12 eV), and 3 more had a value in only one of the searches. Rearranged structures are only met by chance, and it met one over 0.1 eV below the usual search's lowest in 4 of those cases. In one its lowest site was 0.1 eV (3%) lower.", "Thicker or wider slabs of this sort weren't tried with an adatom."], "meanings": "An adsorption energy is from the clean slab and the free atom, and is negative where the atom binds. A barrier for hopping is the highest saddle on the lowest route that was found from the adatom's lowest site to a copy of it, less that site's energy. A structure counts as rearranged, and not as a site, if an atom of the slab has left its place, or if the adatom lies over 2 Å below where it would touch the slab from above (by covalent radii). The capping O isn't counted in that height, so a site may lie between the caps or under them. At a site no such O has come off the slab. Hydrogen isn't counted in that height, and at a site the hydrogens may have turned, and one may have left its atom, by up to 4.2 Å.", "doubts": ["Some of these results are doubtful; see the notes after them."], "energies_eV": {"adsorption energy": {"r²SCAN+rVV10": -4.084, "rev-vdW-DF2": -3.879, "PBEsol": -4.221, "HSE06+D3(BJ)": -3.859}, "adsorption energy in the rearranged structure": {"r²SCAN+rVV10": -6.949}}, "not_found": ["r²SCAN+rVV10 has no barrier for hopping in the easiest direction, as its search ended at its limit of paths or time with no route for that."], "agreement_between_methods": ["The adsorption energy spans 0.362 eV among these 4 methods, or 9% of their mean size.", "They agree on the sign of each energy that more than one of them gives."], "sites_and_saddles_in_r²SCAN+rVV10": {"lowest site": {"nearest_neighbours_A": "1 H at 1.76, 1 O at 1.92, 1 O at 2.12", "height_over_the_clean_slab's_outermost_atom_A": 0.94, "most_displaced_atom_of_the_slab_but_any_H_that_keeps_its_bond": "H, by 2.77 Å, with its neighbours 1 Ta at 1.76 Å", "adatom's_Bader_charge_e": 1.26, "adatom's_Hirshfeld_moment_muB": 0.85, "cell's_moment_muB": 1.0, "highest_filled_and_lowest_empty_level_at_the_sampled_k_points_from_the_vacuum_eV": {"r²SCAN+rVV10": [-4.04, -2.37], "HSE06+D3(BJ)": [-3.96, -2.31]}, "atoms_around_the_adatom_A": "Ta 0.00 0.00 0.00; H 0.00 -0.42 1.71; O 1.73 0.30 -0.77; O -1.82 -0.26 -1.06; H -2.10 -1.24 -1.16; H 1.89 2.16 -0.88; Si 2.50 -0.60 -1.89; O -0.98 1.79 -2.45; Si -2.32 1.07 -1.92; O 1.48 -0.90 -3.14; O -2.27 -2.77 -1.08; O -0.02 -2.90 -2.47; O -3.23 2.03 -0.97; O 2.30 2.99 -1.20; O 3.28 -1.88 -1.29; H 2.84 -2.70 -1.01"}, "rearranged structure": {"energy_over_the_lowest_site_eV": -2.866, "nearest_neighbours_A": "2 H at 1.76, 1 O at 1.87, 1 O at 1.88", "height_over_the_clean_slab's_outermost_atom_A": 0.84, "most_displaced_atom_of_the_slab_but_any_H_that_keeps_its_bond": "H, by 3.48 Å, with its neighbours 1 Ta at 1.76 Å", "adatom's_Bader_charge_e": 2.16, "adatom's_Hirshfeld_moment_muB": 0.88, "cell's_moment_muB": 1.0, "highest_filled_and_lowest_empty_level_at_the_sampled_k_points_from_the_vacuum_eV": {"r²SCAN+rVV10": [-4.75, -2.71]}, "atoms_around_the_adatom_A": "Ta 0.00 0.00 0.00; H -1.30 0.18 1.17; H 1.58 0.16 0.76; O 0.11 1.62 -0.93; O 0.13 -1.79 -0.55; Si 0.93 -2.33 -1.86; O 2.02 -1.21 -2.32; H 2.99 1.56 -0.20; Si -0.31 2.87 -1.87; O -2.53 0.38 -2.32; O -3.16 -1.80 -1.19; O -0.10 -2.49 -3.09; O -1.14 2.41 -3.17; O -1.21 3.88 -0.97"}}, "clean_surface": {"band_edges_on_a_Γ_centred_3x3_mesh_from_the_vacuum_eV": {"r²SCAN+rVV10": [-8.37, -1.91], "HSE06+D3(BJ)": [-9.29, -1.64]}, "the_same_at_the_k_points_of_the_adatom's_runs,_which_can_miss_the_edges": {"r²SCAN+rVV10": [-8.36, -1.91], "HSE06+D3(BJ)": [-9.28, -1.64]}}, "free_atom": {"moment_muB": {"r²SCAN+rVV10": 3.0, "rev-vdW-DF2": 3.0, "PBEsol": 3.0, "HSE06+D3(BJ)": 3.0}}, "notes_on_the_results": {"doubts": ["The search in r²SCAN+rVV10 stopped at its limit of paths or time, with rival routes untraced, so a barrier may be too high.", "The search met a structure in which the atom has gone beneath the surface, or displaced or reacted with its atoms, and which is 2.87 eV lower in r²SCAN+rVV10. So any barriers are those of a metastable adatom, and the barrier to that structure, which wasn't calculated, may be lower.", "At the lowest site one O–H bond has gone from 0.97 to 3.11 Å, with that H 1.76 Å from the adatom. So the adsorption energy includes a partial or whole reaction with the surface, and a hop may break and remake such bonds.", "The methods give the adatom unlike spins at its lowest site, with 0.9 μB in r²SCAN+rVV10, 0.9 μB in rev-vdW-DF2, 2.5 μB in PBEsol and 2.5 μB in HSE06+D3(BJ)."]}, "run_times": ["r²SCAN+rVV10 relaxation of a clean slab (147 atoms): 150 s on 16 vCPUs (AMD EPYC).", "search for sites and paths on the learned potential PET-MAD-S v1.6.0 (148 atoms): 17,277 s on 16 vCPUs (AMD EPYC).", "r²SCAN+rVV10 single points that steer the search in the DFT code, 13 runs (148 atoms): 242 to 1,172 s each on 16 vCPUs (AMD EPYC, AMD EPYC 9755, Intel Xeon, Intel Xeon 6975P-C).", "search for sites and paths on the learned potential PET-MAD-S v1.6.0, corrected to the DFT points so far, 4 runs (148 atoms): 8,115 to 16,814 s each on 16 vCPUs (AMD EPYC, Intel Xeon).", "r²SCAN+rVV10 points that settle a minimum, and its search for lower states, in the DFT code, 4 runs (148 atoms): 1,273 to 3,896 s each on 16 vCPUs (AMD EPYC, Intel Xeon).", "search for sites between the caps, on the learned potential PET-MAD-S v1.6.0 (148 atoms): 225 s on 16 vCPUs (AMD EPYC).", "search for sites between the caps, on the learned potential PET-OMat-S v1.0.0 (148 atoms): 263 s on 16 vCPUs (AMD EPYC).", "r²SCAN+rVV10 single point of a clean slab, with the search for lower states, in the DFT code (147 atoms): 100 s on 16 vCPUs (AMD EPYC).", "r²SCAN+rVV10 states of a free atom in the DFT code (1 atoms): 64 s on 8 vCPUs (AMD EPYC).", "r²SCAN+rVV10 single point of a clean slab, for its band edges, in the DFT code (147 atoms): 8 s on one H200.", "r²SCAN+rVV10 points that settle a minimum, and its search for lower states, in the DFT code, 2 runs (148 atoms): 87 to 114 s each on one H100.", "rev-vdW-DF2 relaxation of a clean slab, 2 runs (147 atoms): 79 to 175 s each on 16 vCPUs (AMD EPYC).", "rev-vdW-DF2 single point of a clean slab, with the search for lower states, in the DFT code (147 atoms): 112 s on 16 vCPUs (AMD EPYC).", "rev-vdW-DF2 states of a free atom in the DFT code (1 atoms): 44 s on 8 vCPUs (AMD EPYC).", "rev-vdW-DF2 points that settle a minimum, and its search for lower states, in the DFT code (148 atoms): 71 s on one H100.", "PBEsol relaxation of a clean slab, 2 runs (147 atoms): 68 to 172 s each on 16 vCPUs (AMD EPYC).", "PBEsol single point of a clean slab, with the search for lower states, in the DFT code (147 atoms): 172 s on 16 vCPUs (AMD EPYC).", "PBEsol states of a free atom in the DFT code (1 atoms): 22 s on 8 vCPUs (AMD EPYC).", "PBEsol points that settle a minimum, and its search for lower states, in the DFT code (148 atoms): 60 s on one H100.", "HSE06+D3(BJ) single point of a clean slab, with the search for lower states, in the DFT code (147 atoms): 44 s on one H100.", "HSE06+D3(BJ) states of a free atom in the DFT code (1 atoms): 63 s on 8 vCPUs (AMD EPYC).", "HSE06+D3(BJ) single point of a clean slab, for its band edges, in the DFT code (147 atoms): 13 s on one H100.", "HSE06+D3(BJ) single points, with the search for lower states, in the DFT code (148 atoms): 77 s on one H100."]}